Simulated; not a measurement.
{"formula": "Tm3FeSi3", "space_group": "C2/m", "property": "vacancy", "of": {"defect": "Si vacancy", "site": ["Si", "4i", 0.3856, 0, 0.9247], "charge": 0}, "method": {"name": "r²SCAN supercell, relaxed in a fixed cell", "program": "our DFT code", "known_error": "In 25 pure metals the vacancy's energy was 0.3 eV from the measured one on average and up to 1.1 eV off; no alloy or metallic compound was checked, and of magnetic compounds only two oxides, whose O vacancies were 0.3 and 0.9 eV too high."}, "notes": ["It is in an antiferromagnetic supercell of 84 atoms that repeats every 11.1 Å.", "The 4f electrons of Tm are held in the core, so their moments are left out, and their number can't change beside a vacancy.", "In the compound the chemical potential of Si is at most its element's, and wherever it is lower, the vacancy costs less by as much.", "An element's sites are numbered in the order in which the structure lists them.", "The remaining notes are on the crystal's structure and ground state.", "Tm is calculated as trivalent, with its 4f electrons held in the core, so their moment and levels are left out. Its PAW file is pslibrary's, regenerated with an added f projector that was set by agreement with VASP.", "r²SCAN puts the magnetic metals Cr, Fe and Co too low in energy beside many of their compounds, so one that has been made can seem unstable, most of all where that element is among its competing phases.", "r²SCAN can give a metal moments that are too large, or that the real one lacks, and can choose the wrong order."], "caution": "The crystal's structure or ground state is in some doubt; see the notes after the results.", "values": {"formation_energy_with_its_atom_put_in_its_element_eV": 2.69, "the_same_with_no_atom_moved_eV": 2.77, "element_as": "Si (space group Fd-3m)", "change_of_net_moment_without_4f_moments_muB": 0.0}, "structure": {"cell": {"a": 10.324, "b": 4.131, "c": 13.37, "beta": 110.77}, "sites": [["Tm", "4i", 0.0256, 0, 0.3786], ["Tm", "4i", 0.1015, 0, 0.9208], ["Tm", "4i", 0.2474, 0, 0.2277], ["Fe", "4i", 0.2547, 0, 0.5901], ["Si", "4i", 0.362, 0, 0.4566], ["Si", "4i", 0.3856, 0, 0.9247], ["Si", "4i", 0.451, 0, 0.7625]], "relaxed_in": "r²SCAN", "starting_structure": "a calculated one from the Materials Project"}, "ground_state": {"method": "r²SCAN", "program": "our DFT code", "energy_above_hull_meV_per_atom": 2, "magnetic_order_without_4f_moments": "antiferromagnetic"}, "notes_on_the_results": {"notes": ["Of the sites that DFT relaxed, the cheapest is Si2.", "Relaxing moves the nearest atoms: 2 Si by 0.05 Å outwards; 5 Tm by between 0.05 Å inwards and 0.07 Å outwards.", "A learned potential (PET-OMat) gave DFT its first guesses, and found no other low minimum by pushing the atoms around this vacancy. Also relaxed: Si3, 0.46 eV higher (its largest move is Fe's 0.14 Å); Si1, 0.67 eV higher (its largest move is Tm's 0.14 Å). That comparison is only on the relaxation's coarser k-points.", "The remaining notes are on the crystal's structure and ground state.", "In its magnetic order, a distortion shifts atoms by up to 0.02 Å, which is averaged out in the structure that is given."]}, "run_times": {"this_property": ["The learned potential PET-OMat, relaxations of a supercell with a vacancy (83 atoms, 3 defect positions): 50 s on 16 vCPUs (AMD EPYC).", "Our DFT code, r²SCAN relaxation in a fixed cell, 4 runs (12 k-points, spin-polarised): from 3.0 min (84 atoms, 4 steps) to 11 min (83 atoms, 10 steps) on 16 vCPUs (AMD EPYC), summing to 33 min.", "Our DFT code, r²SCAN single point, 5 runs (spin-polarised): from 58 s (28 atoms, 36 k-points) to 7.4 min (28 atoms, 336 k-points) on 16 vCPUs (AMD EPYC), summing to 26 min.", "Our DFT code, r²SCAN single point (83 atoms, 112 k-points, spin-polarised): 37 min on 32 vCPUs (AMD EPYC).", "Together these used 36 vCPU-hours.", "Its runs, timed or not, include those on the perfect crystal, but not any shared ones behind its element's energy."]}}